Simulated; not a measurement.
{"material": "amorphous SiO₂/largely crystalline HfO₂ with an oxide layer of 50% Ba and 50% Th", "family": "dipole layers between amorphous silica and largely crystalline hafnia", "design": {"dopant": "Ba", "codopant": "Th", "share": 50}, "added_cations_1e14_per_cm2": {"Ba": 3.63, "Th": 3.63}, "method": "Learned potentials made this structure. NEP89 quenched the two films, and PET-MAD relaxed them, and then, with every mass set to 25 u, melted the middle of the stack at 5000 K, held it at 3200 K for 4.5 ps, cooled it to 1400 K in 9 ps and then to 100 K, and relaxed it. r²SCAN at 500 eV (PAW, Γ point, dipole correction) then relaxed it for up to 12 steps, towards 0.12 eV/Å. Atoms tagged 0 stayed where the potentials put them, and those tagged 2 moved as one body. The undoped stacks' and crystalline oxides' values were calculated beforehand in the DFT code, with the same PAW files. A threshold shift is the vacuum step of a blank, which is the same stack with a layer of HfO₂, less this stack's.", "check_against_measurements": "This method missed its check: for six elements, differences between mean shifts were 0.32 V off, where 0.25 was allowed and predicting no change gives 0.44. That supports a large change's direction, and not its size. The other quantities are unchecked. No measured shift was compared for Ba. No measured shift was compared for Th.", "limits": "There is no silicon channel, gate metal or fixed charge, and the layer was put at the interface by hand. The potentials have no explicit long-range electrostatics. PET-MAD's energies favour large dipoles more than r²SCAN's do, so it probably exaggerates differences between layers. The slab's free faces can set its gap. The melt's height is fixed by an assumed volume for each oxide, which the added thickness mostly repeats.", "note": "This is one small glass. Its step scatters from glass to glass by 0.6 to 1.2 V, depending on the layer, so only the mean of many is a prediction. A state's shares are as the DFT code divides it among the atoms, and another division would give other shares.", "zero_of_the_shifts": "The blank only adds HfO₂ to HfO₂, which should shift nothing, yet its vacuum step lies 0.26 ± 0.05 V from that of the stack with no layer, for an unknown cause. So the zero of these shifts is unsure by about that much, and those from the blank were mostly more negative than the measured ones.", "threshold_shift_of_all_cells_V": {"mean": -1.018, "standard_error": 0.074, "cells": 128, "mean_from_the_stack_with_no_layer": -0.753}, "r2SCAN": {"vacuum_step_hafnia_less_silica_eV": -0.847, "slab_gap_eV": 4.21, "highest_filled_state_shares": {"O": 0.94, "Si": 0.0, "Hf": 0.05, "Ba": 0.0, "Th": 0.0}, "lowest_empty_state_shares": {"O": 0.51, "Si": 0.01, "Hf": 0.36, "Ba": 0.02, "Th": 0.11}, "threshold_shift_V": -0.828, "largest_force_left_eV_per_angstrom": 0.067, "dopants": {"Ba": {"effective_coordination_number": 4.84, "oxygen_bond_angstrom": 2.694, "share_of_its_oxygens_on_Si": 0.83, "share_of_its_oxygens_on_Hf": 0.44}, "Th": {"effective_coordination_number": 5.83, "oxygen_bond_angstrom": 2.346, "share_of_its_oxygens_on_Si": 0.4, "share_of_its_oxygens_on_Hf": 0.75}}, "Si_O_Si_bridges": 39, "oxygens_on_one_Si": 19, "O_O_bonds": 0}, "structure_from_the_learned_potentials": {"cell_angstrom": [10.5, 10.5, 30.0], "elements": "O O O Si O O O Si Si Si O O O O Si O O O O O O O O O O Si Si O O O Si Si O Si O O Si O O O Si Si Si O Si O O Si O O O O O O O O Si O Si O O Si Si O Si O Si Si O Si O O O Hf O O Hf O O Hf O O O Hf O O Hf Hf Hf O O Hf Hf O O O Hf Hf O O O O O O O Hf O Hf Hf Hf O O O O O O O Hf O O Hf O O Hf O Hf O O O Hf Hf O Hf O O O O O O O O Hf Hf O Ba Ba Th O O Ba Ba O Th O O O Th O O O O O O Th", "tags": "10011101101011011000001010011010111000100000101001110010001011000011011122122111111212222111221121222212211112121222111122112111111121211222212111111111111111111111", "positions_angstrom": [[7.148, 6.627, 11.905], [8.244, 7.063, 5.191], [1.873, 1.411, 7.01], [3.632, 5.41, 10.91], [6.072, 9.567, 16.667], [2.367, 6.2, 10.178], [1.326, 9.439, 7.279], [6.406, 6.676, 10.416], [9.71, 2.661, 9.63], [7.905, 9.722, 8.487], [7.133, 9.252, 12.288], [9.821, 8.393, 6.469], [8.348, 7.613, 13.944], [4.03, 0.054, 14.448], [4.308, 3.884, 6.4], [5.546, 7.783, 13.793], [6.012, 2.984, 9.716], [9.495, 9.501, 8.816], [7.973, 9.884, 5.276], [5.726, 4.216, 5.676], [7.394, 2.097, 5.544], [3.8, 10.243, 7.505], [7.072, 8.092, 18.839], [7.485, 3.846, 7.593], [7.474, 6.012, 9.358], [7.238, 3.66, 5.98], [0.405, 1.994, 6.76], [0.424, 2.476, 10.632], [5.068, 5.795, 10.31], [1.698, 5.361, 7.746], [10.002, 1.804, 14.696], [2.68, 9.256, 8.127], [3.579, 3.826, 10.527], [2.936, 9.843, 11.288], [8.375, 1.982, 10.241], [7.784, 0.582, 7.606], [1.443, 4.853, 6.216], [3.001, 4.612, 5.705], [6.092, 0.924, 11.368], [8.394, 4.509, 5.201], [8.338, 4.94, 8.451], [3.43, 1.327, 7.4], [1.965, 6.646, 8.686], [0.536, 7.417, 8.742], [6.143, 9.721, 11.046], [4.382, 4.26, 8.004], [9.376, 4.264, 9.48], [0.031, 8.687, 7.872], [7.431, 8.528, 7.448], [2.462, 9.559, 9.733], [5.926, 8.177, 10.241], [2.251, 8.826, 12.372], [0.649, 3.451, 6.123], [0.347, 5.81, 5.412], [7.181, 10.068, 9.809], [4.195, 2.248, 6.312], [9.213, 5.822, 5.728], [9.158, 5.789, 7.354], [6.908, 2.276, 10.904], [9.852, 1.128, 5.88], [0.973, 6.428, 17.236], [7.241, 9.248, 17.693], [8.248, 0.815, 6.052], [3.086, 7.684, 8.067], [8.273, 8.459, 6.033], [10.147, 2.132, 8.155], [5.606, 3.686, 16.396], [4.502, 3.274, 9.298], [3.798, 1.894, 8.872], [7.012, 7.848, 13.1], [2.556, 0.846, 11.705], [4.517, 9.584, 11.622], [9.18, 0.999, 22.533], [5.257, 9.835, 23.234], [3.517, 5.677, 12.462], [3.983, 2.693, 24.431], [5.456, 6.156, 22.921], [0.766, 0.858, 14.264], [3.52, 8.732, 16.105], [2.837, 4.473, 20.62], [5.508, 2.346, 20.805], [0.234, 5.872, 13.07], [0.23, 2.589, 20.767], [2.876, 7.718, 24.178], [5.472, 9.508, 21.192], [1.088, 4.369, 22.738], [5.35, 2.623, 22.891], [7.81, 0.956, 24.069], [0.419, 6.365, 22.721], [2.118, 3.383, 13.12], [7.837, 2.532, 19.752], [6.52, 0.548, 20.332], [2.636, 4.372, 24.041], [3.437, 9.673, 24.626], [8.961, 3.83, 22.269], [7.106, 6.915, 21.86], [0.018, 2.567, 22.998], [0.933, 4.128, 17.069], [6.056, 8.104, 23.723], [6.905, 5.943, 24.418], [3.842, 4.276, 22.395], [6.371, 4.341, 22.514], [4.546, 5.129, 19.913], [8.77, 9.477, 24.032], [1.182, 8.313, 23.268], [9.306, 3.871, 20.222], [4.952, 0.14, 19.059], [6.112, 3.928, 19.765], [1.966, 5.33, 13.706], [8.031, 7.577, 23.593], [9.973, 5.796, 20.583], [9.179, 2.626, 24.551], [7.101, 3.626, 15.736], [1.505, 2.702, 24.603], [1.607, 6.127, 24.482], [1.16, 0.71, 23.063], [1.716, 4.794, 18.94], [3.77, 8.678, 13.926], [7.524, 0.234, 18.504], [8.324, 9.816, 20.758], [10.268, 9.806, 22.47], [3.91, 7.746, 22.52], [2.177, 4.752, 15.62], [1.051, 1.968, 12.425], [6.194, 0.013, 24.809], [1.011, 6.7, 19.291], [7.617, 5.255, 19.75], [2.469, 0.016, 18.53], [2.781, 7.705, 18.943], [1.431, 1.607, 19.246], [9.52, 9.914, 19.195], [9.486, 7.831, 22.058], [7.942, 4.269, 23.916], [8.803, 9.131, 17.238], [6.473, 0.894, 22.504], [1.894, 6.331, 21.157], [9.934, 7.943, 19.251], [6.704, 2.708, 24.399], [9.335, 6.002, 23.929], [3.86, 0.896, 22.555], [4.061, 5.984, 24.44], [8.246, 7.129, 20.237], [2.736, 1.092, 24.202], [4.915, 5.136, 16.412], [10.183, 8.846, 15.269], [8.308, 4.682, 13.645], [3.416, 9.425, 20.237], [4.727, 2.433, 15.849], [2.821, 2.545, 20.282], [4.586, 2.243, 13.18], [10.204, 7.584, 11.475], [10.173, 3.093, 15.736], [4.161, 0.338, 16.739], [6.868, 3.252, 12.162], [0.664, 10.123, 20.54], [10.106, 1.114, 18.324], [3.253, 6.627, 16.731], [8.868, 0.941, 15.45], [1.902, 2.505, 17.536], [6.009, 3.205, 17.937], [9.697, 2.486, 13.247], [9.681, 3.929, 18.187], [2.557, 7.126, 14.551], [8.336, 2.26, 17.282]]}, "structure_after_r2SCAN": {"cell_angstrom": [10.5, 10.5, 30.0], "elements": "O O O Si O O O Si Si Si O O O O Si O O O O O O O O O O Si Si O O O Si Si O Si O O Si O O O Si Si Si O Si O O Si O O O O O O O O Si O Si O O Si Si O Si O Si Si O Si O O O Hf O O Hf O O Hf O O O Hf O O Hf Hf Hf O O Hf Hf O O O Hf Hf O O O O O O O Hf O Hf Hf Hf O O O O O O O Hf O O Hf O O Hf O Hf O O O Hf Hf O Hf O O O O O O O O Hf Hf O Ba Ba Th O O Ba Ba O Th O O O Th O O O O O O Th", "tags": "10011101101011011000001010011010111000100000101001110010001011000011011122122111111212222111221121222212211112121222111122112111111121211222212111111111111111111111", "positions_angstrom": [[7.156, 6.593, 11.843], [8.244, 7.063, 5.191], [1.873, 1.411, 7.01], [3.561, 5.367, 10.956], [6.12, 9.285, 16.702], [2.339, 6.184, 10.18], [1.326, 9.439, 7.279], [6.355, 6.639, 10.393], [9.673, 2.645, 9.629], [7.905, 9.722, 8.487], [6.995, 9.203, 12.334], [9.821, 8.393, 6.469], [8.328, 7.515, 13.888], [3.823, -0.301, 14.546], [4.308, 3.884, 6.4], [5.515, 7.56, 13.772], [5.976, 3.041, 9.751], [9.495, 9.501, 8.816], [7.973, 9.884, 5.276], [5.726, 4.216, 5.676], [7.394, 2.097, 5.544], [3.8, 10.243, 7.505], [7.06, 7.691, 18.875], [7.485, 3.846, 7.593], [7.419, 5.992, 9.318], [7.238, 3.66, 5.98], [0.405, 1.994, 6.76], [0.353, 2.427, 10.665], [5.019, 5.745, 10.402], [1.698, 5.361, 7.746], [9.874, 1.55, 14.698], [2.68, 9.256, 8.127], [3.491, 3.806, 10.507], [2.879, 9.66, 11.329], [8.307, 1.99, 10.2], [7.784, 0.582, 7.606], [1.443, 4.853, 6.216], [3.001, 4.612, 5.705], [6.015, 0.86, 11.219], [8.394, 4.509, 5.201], [8.338, 4.94, 8.451], [3.43, 1.327, 7.4], [1.965, 6.646, 8.686], [0.536, 7.417, 8.742], [6.087, 9.65, 11.024], [4.382, 4.26, 8.004], [9.368, 4.264, 9.488], [0.031, 8.687, 7.872], [7.431, 8.528, 7.448], [2.444, 9.496, 9.742], [5.823, 8.126, 10.216], [2.266, 8.544, 12.361], [0.649, 3.451, 6.123], [0.347, 5.81, 5.412], [7.248, 9.92, 9.865], [4.195, 2.248, 6.312], [9.213, 5.822, 5.728], [9.158, 5.789, 7.354], [6.842, 2.238, 10.894], [9.852, 1.128, 5.88], [0.919, 5.989, 17.379], [7.238, 8.874, 17.755], [8.248, 0.815, 6.052], [3.086, 7.684, 8.067], [8.273, 8.459, 6.033], [10.147, 2.132, 8.155], [5.564, 3.292, 16.482], [4.466, 3.286, 9.31], [3.798, 1.894, 8.872], [6.971, 7.761, 13.075], [2.369, 0.614, 11.785], [4.473, 9.564, 11.62], [9.136, 0.585, 22.64], [5.212, 9.421, 23.341], [3.358, 5.6, 12.507], [3.939, 2.279, 24.538], [5.412, 5.742, 23.028], [0.615, 0.611, 14.199], [3.635, 8.321, 16.22], [2.756, 4.014, 20.737], [5.462, 1.924, 20.908], [0.14, 5.538, 13.152], [0.178, 2.185, 20.859], [2.832, 7.304, 24.285], [5.415, 9.109, 21.293], [1.044, 3.955, 22.845], [5.306, 2.209, 22.998], [7.766, 0.542, 24.176], [0.374, 5.951, 22.828], [2.136, 3.146, 13.146], [7.775, 2.124, 19.844], [6.48, 0.142, 20.43], [2.592, 3.958, 24.148], [3.393, 9.259, 24.733], [8.913, 3.413, 22.373], [7.056, 6.51, 21.96], [-0.026, 2.153, 23.105], [0.865, 3.743, 17.163], [6.011, 7.69, 23.83], [6.86, 5.529, 24.526], [3.798, 3.862, 22.503], [6.326, 3.927, 22.621], [4.446, 4.657, 19.973], [8.726, 9.063, 24.139], [1.138, 7.9, 23.375], [9.239, 3.455, 20.328], [4.922, -0.293, 19.134], [6.043, 3.504, 19.854], [1.883, 5.055, 13.791], [7.987, 7.164, 23.7], [9.896, 5.385, 20.686], [9.135, 2.212, 24.658], [7.07, 3.286, 15.849], [1.461, 2.288, 24.71], [1.562, 5.713, 24.589], [1.116, 0.296, 23.17], [1.614, 4.341, 19.08], [3.684, 8.33, 14.015], [7.498, -0.17, 18.614], [8.273, 9.394, 20.864], [10.223, 9.392, 22.577], [3.866, 7.332, 22.627], [2.093, 4.417, 15.699], [0.946, 1.833, 12.445], [6.15, -0.401, 24.916], [0.946, 6.271, 19.417], [7.532, 4.847, 19.867], [2.424, -0.376, 18.615], [2.709, 7.286, 19.026], [1.369, 1.212, 19.319], [9.477, 9.502, 19.306], [9.444, 7.419, 22.164], [7.898, 3.855, 24.024], [8.803, 8.77, 17.309], [6.429, 0.48, 22.612], [1.836, 5.913, 21.269], [9.89, 7.538, 19.367], [6.66, 2.294, 24.506], [9.29, 5.588, 24.036], [3.816, 0.482, 22.662], [4.017, 5.57, 24.547], [8.196, 6.718, 20.337], [2.691, 0.678, 24.309], [4.844, 4.731, 16.49], [10.122, 8.701, 15.263], [8.154, 4.509, 13.766], [3.365, 9.026, 20.331], [4.729, 2.026, 15.895], [2.768, 2.089, 20.407], [4.528, 1.831, 13.231], [10.183, 7.255, 11.509], [10.111, 2.74, 15.828], [4.138, -0.052, 16.845], [6.781, 3.092, 12.236], [0.605, 9.735, 20.641], [10.059, 0.696, 18.396], [3.175, 6.247, 16.846], [8.763, 0.642, 15.438], [1.853, 2.125, 17.622], [5.933, 2.776, 18.022], [9.596, 2.346, 13.306], [9.61, 3.51, 18.284], [2.403, 6.854, 14.683], [8.292, 1.858, 17.365]]}, "run_times": ["melt and quench of 2 cells with the learned potential PET-MAD, 64 runs (164 atoms): 2,105 to 6,146 s each on 4 vCPUs (AMD EPYC, Intel Xeon).", "r²SCAN relaxation, 128 runs (164 atoms): 163 to 2,644 s each on 16 vCPUs (AMD EPYC, Intel Xeon).", "HSE06 single point, 4 runs (164 atoms): 470 to 730 s each on 16 vCPUs (AMD EPYC, Intel Xeon)."]}